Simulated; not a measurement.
{"material": "amorphous SiO₂/largely crystalline HfO₂ with an oxide layer of 75% Ac and 25% Sr", "family": "dipole layers between amorphous silica and largely crystalline hafnia", "design": {"dopant": "Ac", "codopant": "Sr", "share": 25}, "added_cations_1e14_per_cm2": {"Ac": 5.44, "Sr": 1.81}, "method": "Learned potentials made this structure. NEP89 quenched the two films, and PET-MAD relaxed them, and then, with every mass set to 25 u, melted the middle of the stack at 5000 K, held it at 3200 K for 4.5 ps, cooled it to 1400 K in 9 ps and then to 100 K, and relaxed it. r²SCAN at 500 eV (PAW, Γ point, dipole correction) then relaxed it for up to 12 steps, towards 0.12 eV/Å. Atoms tagged 0 stayed where the potentials put them, and those tagged 2 moved as one body. The undoped stacks' and crystalline oxides' values were calculated beforehand in the DFT code, with the same PAW files. A threshold shift is the vacuum step of a blank, which is the same stack with a layer of HfO₂, less this stack's.", "check_against_measurements": "This method missed its check: for six elements, differences between mean shifts were 0.32 V off, where 0.25 was allowed and predicting no change gives 0.44. That supports a large change's direction, and not its size. The other quantities are unchecked. No measured shift was compared for Ac. Measured with Sr alone, in other stacks: the most negative of five caps of unknown dose (Kirsch et al., Applied Physics Letters, 2008), whose shifts were 0.25 to 0.6 V in size (Sivasubramani et al., VLSI Symposium 2007).", "limits": "There is no silicon channel, gate metal or fixed charge, and the layer was put at the interface by hand. The potentials have no explicit long-range electrostatics. PET-MAD's energies favour large dipoles more than r²SCAN's do, so it probably exaggerates differences between layers. The slab's free faces can set its gap. The melt's height is fixed by an assumed volume for each oxide, which the added thickness mostly repeats.", "note": "This is one small glass. Its step scatters from glass to glass by 0.6 to 1.2 V, depending on the layer, so only the mean of many is a prediction. A state's shares are as the DFT code divides it among the atoms, and another division would give other shares.", "zero_of_the_shifts": "The blank only adds HfO₂ to HfO₂, which should shift nothing, yet its vacuum step lies 0.26 ± 0.05 V from that of the stack with no layer, for an unknown cause. So the zero of these shifts is unsure by about that much, and those from the blank were mostly more negative than the measured ones.", "threshold_shift_of_all_cells_V": {"mean": -0.721, "standard_error": 0.079, "cells": 128, "mean_from_the_stack_with_no_layer": -0.456}, "r2SCAN": {"vacuum_step_hafnia_less_silica_eV": 0.767, "slab_gap_eV": 2.889, "highest_filled_state_shares": {"O": 0.94, "Si": 0.0, "Hf": 0.06, "Ac": 0.0, "Sr": 0.0}, "lowest_empty_state_shares": {"O": 0.64, "Si": 0.33, "Hf": 0.0, "Ac": 0.02, "Sr": 0.0}, "threshold_shift_V": -1.743, "largest_force_left_eV_per_angstrom": 1.019, "dopants": {"Ac": {"effective_coordination_number": 4.91, "oxygen_bond_angstrom": 2.486, "share_of_its_oxygens_on_Si": 0.42, "share_of_its_oxygens_on_Hf": 0.65}, "Sr": {"effective_coordination_number": 5.5, "oxygen_bond_angstrom": 2.529, "share_of_its_oxygens_on_Si": 0.73, "share_of_its_oxygens_on_Hf": 0.45}}, "Si_O_Si_bridges": 40, "oxygens_on_one_Si": 15, "O_O_bonds": 0}, "structure_from_the_learned_potentials": {"cell_angstrom": [10.5, 10.5, 30.0], "elements": "O O O O O O Si O Si Si Si O O O O O Si Si Si O O O O O O Si Si Si O O O Si O O O O Si O O O O Si O O O O Si Si O O Si Si O O Si O O O O O Si Si Si Si O O O Si O O O Si O O Hf O O Hf O Hf O O O Hf O Hf O O O O Hf O Hf Hf Hf Hf O O O O O O Hf O O O Hf O Hf O O O O Hf O O Hf Hf O O O Hf O O Hf O Hf O O O Hf Hf O O O Hf Hf O O O O Hf O O Ac O O Ac O Ac O Ac O O Sr Ac O Ac O O O Sr O", "tags": "1011100110110100010100100110001000010111100100001000111100111110010101012111221222212211122121112112112221111211222212122112211221112212211122211111111111111111111", "positions_angstrom": [[7.866, 2.704, 9.916], [5.072, 6.774, 6.62], [4.37, 4.345, 10.872], [8.015, 4.536, 11.837], [0.968, 6.55, 10.133], [7.881, 7.636, 6.283], [1.552, 8.604, 6.625], [6.758, 8.093, 11.136], [4.686, 5.371, 9.707], [4.148, 9.952, 6.458], [8.636, 10.316, 13.618], [3.987, 6.138, 15.593], [2.979, 3.093, 6.527], [3.841, 0.68, 10.437], [3.766, 5.393, 8.35], [9.77, 1.144, 8.714], [4.413, 2.364, 6.759], [6.099, 8.787, 12.527], [8.202, 1.289, 9.118], [2.611, 4.076, 12.762], [1.189, 4.68, 8.109], [5.832, 3.13, 6.451], [4.727, 2.273, 12.447], [2.469, 7.542, 7.49], [9.342, 5.638, 5.562], [5.167, 5.112, 15.19], [4.168, 0.77, 12.003], [9.357, 4.074, 6.008], [6.7, 7.83, 8.474], [0.802, 9.751, 7.489], [0.002, 6.024, 12.505], [0.252, 5.694, 8.97], [4.373, 0.968, 5.91], [9.897, 6.681, 7.97], [2.63, 5.498, 6.027], [6.545, 5.456, 9.705], [3.447, 0.871, 8.912], [7.495, 9.158, 13.305], [0.388, 9.947, 10.101], [8.006, 1.158, 14.213], [4.958, 3.811, 16.181], [7.42, 2.819, 6.73], [1.883, 1.278, 8.728], [5.011, 4.638, 13.569], [0.444, 3.66, 5.92], [4.423, 2.023, 8.347], [1.805, 4.212, 6.652], [0.62, 0.262, 8.728], [5.199, 7.752, 13.281], [3.784, 10.035, 8.05], [9.432, 7.019, 6.429], [6.34, 7.835, 6.897], [5.421, 10.264, 12.294], [9.54, 4.802, 9.723], [6.293, 7.224, 9.899], [4.699, 6.946, 10.104], [8.34, 2.939, 5.322], [7.462, 1.465, 7.664], [1.396, 7.526, 15.222], [2.893, 0.51, 12.877], [4.153, 3.798, 12.453], [0.408, 7.276, 11.561], [0.275, 7.181, 16.311], [3.541, 6.37, 7.075], [8.438, 3.956, 7.406], [8.133, 10.414, 10.036], [2.795, 9.296, 5.752], [8.1, 4.293, 10.292], [5.598, 9.187, 6.332], [9.486, 0.095, 12.235], [0.24, 7.899, 5.886], [9.457, 9.734, 10.854], [7.745, 3.009, 22.659], [3.507, 4.752, 20.994], [10.071, 4.746, 18.634], [9.498, 8.131, 11.163], [7.744, 10.01, 22.66], [3.906, 1.256, 23.157], [1.173, 9.412, 19.628], [1.241, 6.505, 24.252], [7.788, 1.258, 24.617], [10.273, 6.507, 22.858], [10.272, 3.006, 22.86], [4.905, 1.481, 19.174], [2.535, 4.755, 24.628], [1.241, 3.005, 24.252], [8.786, 9.617, 18.794], [0.559, 5.824, 17.16], [0.448, 1.808, 14.32], [7.788, 4.757, 24.615], [6.495, 3.004, 24.246], [9.08, 8.257, 21.021], [9.158, 4.756, 23.144], [2.462, 2.97, 20.571], [2.798, 6.52, 20.381], [7.638, 9.774, 20.516], [0.095, 1.255, 24.672], [5.961, 3.28, 19.606], [8.958, 1.263, 20.929], [5.349, 1.254, 24.678], [6.509, 5.594, 18.611], [6.822, 9.458, 16.391], [1.241, 10.004, 24.252], [0.094, 4.756, 24.674], [2.495, 6.508, 22.671], [3.55, 8.266, 21.037], [7.638, 2.839, 20.573], [8.515, 4.734, 20.916], [6.577, 3.772, 17.609], [10.271, 10.005, 22.861], [8.493, 3.304, 18.751], [6.535, 0.9, 20.278], [5.019, 10.005, 22.865], [6.495, 6.504, 24.246], [2.536, 1.258, 24.629], [5.348, 8.254, 24.677], [8.77, 9.335, 16.628], [9.158, 1.256, 23.145], [1.456, 1.233, 20.622], [2.493, 3.01, 22.669], [7.746, 6.509, 22.659], [2.758, 10.109, 20.546], [0.87, 6.423, 19.885], [2.536, 8.257, 24.626], [3.908, 8.255, 23.155], [5.906, 1.737, 17.498], [7.448, 6.397, 20.121], [5.348, 4.755, 24.677], [7.787, 8.256, 24.614], [6.534, 8.205, 20.087], [10.287, 8.047, 19.405], [9.53, 2.518, 15.645], [0.094, 8.254, 24.674], [5.019, 3.005, 22.865], [9.457, 0.704, 16.699], [6.495, 10.004, 24.247], [9.159, 8.255, 23.144], [6.623, 5.688, 15.469], [3.898, 1.358, 21.052], [3.997, 10.168, 18.916], [5.02, 6.504, 22.863], [3.906, 4.755, 23.156], [2.493, 10.011, 22.67], [0.805, 3.72, 19.743], [1.625, 10.001, 14.484], [9.615, 4.18, 14.386], [3.85, 9.959, 15.708], [8.31, 6.118, 13.86], [9.599, 9.573, 14.669], [0.284, 3.439, 12.608], [0.089, 3.26, 17.195], [4.647, 8.274, 17.195], [9.207, 7.261, 15.814], [3.318, 2.719, 18.777], [2.971, 6.708, 13.45], [5.779, 1.024, 15.312], [7.681, 3.124, 16.114], [10.38, 1.245, 18.905], [8.955, 6.533, 18.827], [3.432, 6.612, 18.543], [0.164, 8.47, 17.359], [2.734, 4.59, 17.21], [1.469, 8.223, 12.285]]}, "structure_after_r2SCAN": {"cell_angstrom": [10.5, 10.5, 30.0], "elements": "O O O O O O Si O Si Si Si O O O O O Si Si Si O O O O O O Si Si Si O O O Si O O O O Si O O O O Si O O O O Si Si O O Si Si O O Si O O O O O Si Si Si Si O O O Si O O O Si O O Hf O O Hf O Hf O O O Hf O Hf O O O O Hf O Hf Hf Hf Hf O O O O O O Hf O O O Hf O Hf O O O O Hf O O Hf Hf O O O Hf O O Hf O Hf O O O Hf Hf O O O Hf Hf O O O O Hf O O Ac O O Ac O Ac O Ac O O Sr Ac O Ac O O O Sr O", "tags": "1011100110110100010100100110001000010111100100001000111100111110010101012111221222212211122121112112112221111211222212122112211221112212211122211111111111111111111", "positions_angstrom": [[7.874, 2.702, 9.88], [5.072, 6.774, 6.62], [4.383, 4.348, 10.85], [7.863, 4.51, 11.789], [0.996, 6.537, 10.103], [7.881, 7.636, 6.283], [1.552, 8.604, 6.625], [6.834, 7.974, 11.134], [4.695, 5.37, 9.697], [4.148, 9.952, 6.458], [8.548, 10.155, 13.641], [3.655, 5.678, 15.477], [2.979, 3.093, 6.527], [3.676, 0.637, 10.454], [3.766, 5.393, 8.35], [9.77, 1.144, 8.714], [4.413, 2.364, 6.759], [6.026, 8.678, 12.43], [8.202, 1.289, 9.118], [2.692, 3.835, 12.726], [1.189, 4.68, 8.109], [5.832, 3.13, 6.451], [4.891, 2.193, 12.21], [2.469, 7.542, 7.49], [9.342, 5.638, 5.562], [5.009, 4.885, 15.181], [4.252, 0.692, 11.954], [9.357, 4.074, 6.008], [6.7, 7.83, 8.474], [0.802, 9.751, 7.489], [-0.015, 5.846, 12.412], [0.252, 5.694, 8.97], [4.373, 0.968, 5.91], [9.897, 6.681, 7.97], [2.63, 5.498, 6.027], [6.528, 5.435, 9.618], [3.447, 0.871, 8.912], [7.297, 9.098, 13.374], [0.379, 9.983, 10.12], [7.987, 1.018, 14.279], [4.972, 3.554, 16.118], [7.42, 2.819, 6.73], [1.883, 1.278, 8.728], [5.08, 4.483, 13.533], [0.444, 3.66, 5.92], [4.423, 2.023, 8.347], [1.805, 4.212, 6.652], [0.62, 0.262, 8.728], [4.962, 7.731, 13.053], [3.784, 10.035, 8.05], [9.432, 7.019, 6.429], [6.34, 7.835, 6.897], [5.48, 10.15, 11.982], [9.519, 4.806, 9.689], [6.317, 7.178, 9.882], [4.715, 6.95, 10.063], [8.34, 2.939, 5.322], [7.462, 1.465, 7.664], [1.283, 7.194, 15.113], [3.204, 0.453, 13.09], [4.246, 3.669, 12.39], [0.334, 7.156, 11.558], [0.197, 6.826, 16.218], [3.541, 6.37, 7.075], [8.438, 3.956, 7.406], [8.13, 10.37, 9.961], [2.795, 9.296, 5.752], [8.091, 4.289, 10.276], [5.598, 9.187, 6.332], [9.35, -0.046, 12.224], [0.24, 7.899, 5.886], [9.425, 9.656, 10.819], [7.646, 2.47, 22.537], [3.396, 4.236, 20.888], [10.01, 4.298, 18.57], [9.491, 8.048, 11.03], [7.646, 9.471, 22.538], [3.808, 0.716, 23.034], [1.146, 8.746, 19.654], [1.142, 5.965, 24.129], [7.69, 0.718, 24.494], [10.174, 5.967, 22.735], [10.174, 2.467, 22.737], [4.861, 0.975, 18.997], [2.437, 4.216, 24.505], [1.143, 2.465, 24.13], [8.728, 9.142, 18.705], [0.424, 5.45, 17.055], [0.447, 1.487, 14.302], [7.69, 4.218, 24.492], [6.397, 2.465, 24.124], [8.948, 7.678, 20.893], [9.06, 4.216, 23.022], [2.427, 2.431, 20.43], [2.63, 5.989, 20.287], [7.558, 9.274, 20.401], [-0.004, 0.716, 24.55], [5.863, 2.772, 19.555], [8.869, 0.73, 20.834], [5.25, 0.715, 24.555], [6.371, 5.137, 18.646], [6.75, 9.016, 16.371], [1.143, 9.465, 24.13], [-0.004, 4.217, 24.551], [2.396, 5.969, 22.548], [3.498, 7.701, 20.922], [7.554, 2.32, 20.461], [8.472, 4.221, 20.823], [6.506, 3.395, 17.579], [10.172, 9.466, 22.738], [8.43, 2.81, 18.684], [6.487, 0.389, 20.085], [4.921, 9.466, 22.742], [6.397, 5.965, 24.123], [2.437, 0.719, 24.506], [5.25, 7.715, 24.555], [8.69, 8.968, 16.547], [9.06, 0.716, 23.022], [1.444, 0.674, 20.471], [2.395, 2.47, 22.547], [7.647, 5.97, 22.537], [2.749, 9.557, 20.417], [0.694, 5.849, 19.765], [2.438, 7.718, 24.504], [3.809, 7.716, 23.032], [5.878, 1.376, 17.327], [7.406, 5.94, 20.113], [5.25, 4.216, 24.555], [7.689, 7.717, 24.492], [6.435, 7.723, 19.975], [10.182, 7.54, 19.272], [9.424, 2.174, 15.546], [-0.004, 7.715, 24.552], [4.921, 2.466, 22.742], [9.26, 0.396, 16.64], [6.397, 9.465, 24.124], [9.06, 7.716, 23.022], [6.277, 5.782, 15.485], [3.873, 0.841, 20.918], [3.971, 9.654, 18.788], [4.921, 5.965, 22.74], [3.808, 4.215, 23.034], [2.395, 9.472, 22.548], [0.761, 3.196, 19.642], [1.608, 9.666, 14.421], [9.682, 3.817, 14.277], [3.776, 9.394, 15.697], [8.164, 5.623, 14.015], [9.531, 9.316, 14.59], [0.388, 3.103, 12.566], [0.058, 2.858, 17.108], [4.696, 7.601, 17.193], [9.125, 6.965, 15.732], [3.251, 2.192, 18.615], [2.852, 6.465, 13.388], [5.542, 0.32, 15.245], [7.834, 3.36, 16.128], [10.315, 0.8, 18.793], [8.821, 6.037, 18.712], [3.297, 6.009, 18.474], [0.105, 8.109, 17.282], [2.57, 4.074, 17.075], [1.38, 8.134, 12.282]]}, "run_times": ["melt and quench of 2 cells with the learned potential PET-MAD, 64 runs (163 atoms): 2,123 to 6,211 s each on 4 vCPUs (AMD EPYC, Intel Xeon).", "r²SCAN relaxation, 128 runs (163 atoms): 343 to 2,501 s each on 16 vCPUs (AMD EPYC, Intel Xeon).", "HSE06 single point, 4 runs (163 atoms): 776 to 2,224 s each on 16 vCPUs (AMD EPYC, Intel Xeon)."]}